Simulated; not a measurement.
{"formula": "Nb2Te6I", "space_group": "P2_1/c", "property": "Bader charges", "method": {"name": "r²SCAN+rVV10, with Bader's analysis of the density", "program": "our DFT code", "known_error": "In our tests on over 100 crystals, our DFT code's and VASP's mean charges of an element differed by 0.01 e in the median, and by about 0.3 e at most, in perchlorates, where our DFT code's match a calculation with all the electrons."}, "notes": ["Sites are numbered by element in the order of the structure's list, and are given only where an element's atoms differ by 0.05 e or more.", "A Bader charge is not an oxidation state: in a salt it's usually smaller, and in an alloy it also counts how the atoms share the space.", "Our own script averages the atoms' charges, and gives any maximum of the density on a bond between two like atoms of a non-metal or metalloid to those atoms.", "The values leave out spin–orbit coupling.", "The remaining notes are on the crystal's structure and ground state.", "Without spin–orbit coupling, a narrow gap in r²SCAN+rVV10 of a compound of Sb, Te, Hg or Tl can be too wide as well as too narrow."], "caution": "The crystal's structure or ground state is in some doubt; see the notes after the results.", "values": {"mean_charges_e": {"Nb": 1.18, "Te": -0.32, "I": -0.47}, "charges_of_unlike_sites_e": {"Te1": -0.34, "Te2": -0.27, "Te3": -0.53, "Te4": -0.29, "Te5": -0.19, "Te6": -0.28}, "mean_basin_volumes_Å3": {"Nb": 14.9, "Te": 35.1, "I": 40.6}}, "structure": {"cell": {"a": 9.26, "b": 13.567, "c": 9.673, "beta": 112.33}, "sites": [["Nb", "4e", 0.0244, 0.0247, 0.3686], ["Nb", "4e", 0.3252, 0.5073, 0.3711], ["Te", "4e", 0.0454, 0.0675, 0.9119], ["Te", "4e", 0.1249, 0.6909, 0.2729], ["Te", "4e", 0.1506, 0.1424, 0.6416], ["Te", "4e", 0.2585, 0.6018, 0.0889], ["Te", "4e", 0.4161, 0.5897, 0.6623], ["Te", "4e", 0.4564, 0.1662, 0.0311], ["I", "4e", 0.313, 0.0837, 0.3463]], "relaxed_in": "r²SCAN+rVV10", "starting_structure": "a calculated one from the Materials Project"}, "ground_state": {"method": "r²SCAN+rVV10", "program": "our DFT code", "energy_above_hull_meV_per_atom": 0, "magnetic_order": "none"}, "notes_on_the_results": {"notes": ["The remaining notes are on the crystal's structure and ground state.", "The ground state's band edges weren't searched for again with spin–orbit coupling, so its gap with that may be too wide."]}, "run_times": {"this_property": ["Our DFT code, r²SCAN+rVV10 single point with Bader charges (36 atoms, 40 k-points): 38 s on 16 vCPUs (AMD EPYC)."]}}